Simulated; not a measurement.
{"material": "amorphous SiO₂/largely crystalline HfO₂ with an oxide layer of 50% Dy and 50% Nd", "family": "dipole layers between amorphous silica and largely crystalline hafnia", "design": {"dopant": "Dy", "codopant": "Nd", "share": 50}, "added_cations_1e14_per_cm2": {"Dy": 3.63, "Nd": 3.63}, "method": "Learned potentials made this structure. NEP89 quenched the two films, and PET-MAD relaxed them, and then, with every mass set to 25 u, melted the middle of the stack at 5000 K, held it at 3200 K for 4.5 ps, cooled it to 1400 K in 9 ps and then to 100 K, and relaxed it. r²SCAN in our DFT code at 500 eV (PAW, Γ point, dipole correction) then relaxed it for up to 12 steps, towards 0.12 eV/Å. Atoms tagged 0 stayed where the potentials put them, and those tagged 2 moved as one body. The undoped stacks' and crystalline oxides' values were calculated beforehand in our DFT code, with the same PAW files. A threshold shift is the vacuum step of a blank, which is the same stack with a layer of HfO₂, less this stack's. The learned potential is poor for open 4f shells, so it melted Y in place of Dy, and only the DFT relaxation tells the two apart. There Dy is trivalent, with its 4f electrons held in the core, so their levels are left out of the gap. The learned potential is poor for open 4f shells, so it melted La in place of Nd, and only the DFT relaxation tells the two apart. There Nd is trivalent, with its 4f electrons held in the core, so their levels are left out of the gap.", "check_against_measurements": "This method missed its check: for six elements, differences between mean shifts were 0.32 V off, where 0.25 was allowed and predicting no change gives 0.44. That supports a large change's direction, and not its size. The other quantities are unchecked. Measured with Dy alone, in other stacks: about −0.25 V from a 1 nm cap, of which an unknown share reached the interface (Van Elshocht et al., Journal of Vacuum Science and Technology B 27, 209, 2009). No measured shift was compared for Nd.", "limits": "There is no silicon channel, gate metal or fixed charge, and the layer was put at the interface by hand. The potentials have no explicit long-range electrostatics. PET-MAD's energies favour large dipoles more than r²SCAN's do, so it probably exaggerates differences between layers. The slab's free faces can set its gap. The melt's height is fixed by an assumed volume for each oxide, which the added thickness mostly repeats.", "note": "This is one small glass. Its step scatters from glass to glass by 0.6 to 1.2 V, depending on the layer, so only the mean of many is a prediction. A state's shares are as our DFT code divides it among the atoms, and another division would give other shares.", "caution": "Some of these results are doubtful; see the notes after them.", "zero_of_the_shifts": "The blank only adds HfO₂ to HfO₂, which should shift nothing, yet its vacuum step lies 0.26 ± 0.05 V from that of the stack with no layer, for an unknown cause. So the zero of these shifts is unsure by about that much, and those from the blank were mostly more negative than the measured ones.", "threshold_shift_of_all_cells_V": {"mean": -0.592, "standard_error": 0.069, "cells": 128, "mean_from_the_stack_with_no_layer": -0.327}, "r2SCAN": {"vacuum_step_hafnia_less_silica_eV": -0.396, "slab_gap_eV": 4.143, "highest_filled_state_shares": {"Si": 0.0, "O": 0.95, "Hf": 0.05, "Nd": 0.0, "Dy": 0.0}, "lowest_empty_state_shares": {"Si": 0.05, "O": 0.62, "Hf": 0.19, "Nd": 0.06, "Dy": 0.07}, "threshold_shift_V": -1.625, "largest_force_left_eV_per_angstrom": 0.05, "dopants": {"Dy": {"effective_coordination_number": 5.31, "oxygen_bond_angstrom": 2.263, "share_of_its_oxygens_on_Si": 0.22, "share_of_its_oxygens_on_Hf": 0.78}, "Nd": {"effective_coordination_number": 5.18, "oxygen_bond_angstrom": 2.365, "share_of_its_oxygens_on_Si": 0.75, "share_of_its_oxygens_on_Hf": 0.4}}, "Si_O_Si_bridges": 41, "oxygens_on_one_Si": 14, "O_O_bonds": 0}, "structure_from_the_learned_potentials": {"cell_angstrom": [10.5, 10.5, 29.0], "elements": "Si O O Si O O Si O O O O O O O O O O O Si Si O Si O O O O Si Si O O Si O O Si Si O Si O Si Si O O O O Si Si O O O O O O O Si Si O O O Si Si Si O O Si O O O Si O O O Si O Hf Hf O Hf O O O Hf O O Hf O O O O O O Hf Hf Hf O O O O Hf O Hf Hf O O Hf Hf O O Hf O Hf Hf O Hf O Hf O Hf O O O O O Hf O O Hf O O O Hf O O O O O O O O O O O Hf O Hf Nd O O O O Dy O O O Dy O O Nd Nd O Dy Dy Nd O O", "tags": "11011001011100100110111101100100010001010000011110010010001101101000101011122212211221222112121122221112122112222112111122112212112121122122111211111111111111111111", "positions_angstrom": [[2.728, 9.808, 11.044], [3.052, 6.494, 9.825], [6.627, 9.704, 5.334], [6.828, 10.265, 11.604], [6.304, 6.07, 14.331], [6.718, 4.893, 7.528], [4.509, 2.993, 8.241], [5.85, 2.971, 9.174], [7.6, 8.615, 7.625], [5.81, 9.43, 12.483], [5.478, 5.359, 11.286], [7.753, 6.368, 12.114], [5.556, 5.339, 5.19], [1.045, 4.351, 5.851], [3.858, 9.882, 9.857], [8.348, 3.036, 8.191], [1.243, 9.675, 5.465], [7.627, 4.731, 10.045], [1.56, 6.208, 10.481], [0.204, 8.68, 6.241], [3.054, 8.533, 11.998], [6.804, 2.894, 14.617], [2.823, 0.6, 12.042], [1.234, 9.674, 10.331], [4.457, 6.346, 7.31], [6.62, 1.396, 11.619], [2.229, 7.569, 13.037], [7.862, 9.688, 6.41], [9.864, 2.401, 6.154], [0.985, 4.758, 10.206], [4.021, 10.445, 8.35], [7.293, 3.114, 5.742], [2.915, 6.08, 5.217], [0.712, 3.215, 9.817], [3.371, 5.82, 8.373], [4.822, 3.277, 6.661], [7.117, 3.914, 8.771], [6.977, 7.251, 9.783], [1.555, 5.878, 6.107], [6.855, 5.988, 10.785], [3.652, 4.265, 8.79], [3.831, 10.454, 5.23], [1.917, 5.953, 7.688], [3.85, 1.557, 8.44], [6.113, 4.17, 6.189], [1.968, 2.004, 12.254], [6.796, 9.846, 9.994], [0.85, 4.212, 15.42], [7.461, 3.87, 13.269], [1.891, 1.73, 6.083], [5.171, 9.845, 7.369], [0.661, 1.817, 13.189], [8.015, 0.734, 6.899], [0.844, 2.901, 6.587], [7.58, 5.509, 13.502], [9.223, 9.119, 5.732], [2.683, 10.059, 7.515], [0.941, 3.118, 8.201], [0.208, 8.741, 9.441], [7.619, 8.658, 9.269], [2.395, 0.167, 6.028], [1.526, 6.425, 12.093], [5.007, 7.256, 16.536], [8.362, 2.306, 6.72], [9.144, 8.919, 9.796], [4.749, 7.971, 5.311], [0.517, 7.113, 5.849], [4.431, 6.442, 5.696], [0.509, 7.227, 9.841], [0.293, 8.938, 7.848], [8.376, 10.093, 12.198], [5.069, 9.499, 5.77], [3.189, 6.732, 14.036], [6.051, 2.145, 19.69], [7.852, 10.468, 16.092], [3.814, 9.194, 21.99], [4.932, 7.446, 22.279], [6.297, 0.443, 23.751], [8.009, 6.072, 16.91], [3.813, 5.7, 21.991], [4.93, 0.445, 22.276], [10.386, 5.638, 18.007], [7.749, 9.409, 17.832], [7.595, 9.188, 23.38], [3.814, 2.197, 21.989], [0.141, 7.498, 20.023], [9.065, 5.692, 21.991], [6.341, 2.189, 21.793], [8.739, 0.439, 23.802], [3.476, 9.374, 15.787], [9.885, 5.527, 16.049], [2.347, 9.193, 23.384], [1.047, 5.293, 19.541], [3.49, 3.947, 23.803], [2.032, 3.697, 18.841], [5.054, 3.967, 20.161], [8.739, 3.937, 23.801], [4.929, 3.948, 22.277], [8.744, 7.441, 23.808], [7.592, 2.188, 23.377], [4.149, 0.342, 16.981], [2.894, 3.173, 12.922], [2.143, 0.968, 16.496], [2.344, 2.195, 23.379], [4.131, 7.616, 18.337], [1.048, 3.946, 23.753], [9.066, 9.188, 21.99], [0.996, 9.302, 19.633], [7.612, 3.629, 19.492], [10.183, 7.44, 22.282], [10.179, 3.94, 22.278], [1.095, 9.184, 21.8], [7.594, 5.69, 23.38], [9.886, 10.376, 15.356], [6.545, 9.35, 19.568], [3.496, 7.448, 23.81], [9.328, 2.154, 19.384], [7.642, 7.32, 19.657], [5.236, 0.384, 20.239], [5.115, 9.481, 18.166], [6.343, 9.187, 21.796], [6.302, 7.441, 23.753], [3.848, 4.125, 18.358], [4.12, 4.527, 16.383], [6.298, 3.944, 23.751], [2.344, 5.696, 23.383], [9.594, 2.098, 17.475], [1.091, 2.189, 21.795], [10.203, 3.877, 20.185], [6.142, 5.58, 16.358], [6.342, 5.691, 21.795], [2.599, 8.971, 18.492], [1.092, 5.689, 21.797], [2.884, 6.078, 18.816], [6.972, 3.77, 15.936], [3.49, 0.447, 23.801], [9.064, 2.188, 21.987], [0.043, 9.315, 17.944], [1.053, 7.44, 23.758], [1.048, 0.445, 23.752], [10.401, 0.506, 20.12], [6.832, 5.486, 19.814], [5.137, 7.653, 20.072], [10.18, 0.44, 22.278], [5.168, 8.523, 14.469], [10.388, 7.385, 15.95], [5.543, 5.558, 18.334], [9.836, 2.678, 10.399], [1.861, 2.401, 10.661], [9.156, 7.664, 18.119], [5.299, 2.801, 14.077], [4.684, 2.185, 18.131], [8.98, 5.839, 14.217], [1.28, 9.237, 16.115], [7.646, 0.93, 19.491], [7.889, 1.679, 14.649], [9.312, 8.421, 13.654], [5.075, 3.122, 11.822], [1.161, 8.494, 13.815], [0.394, 1.919, 15.754], [2.888, 4.609, 14.631], [8.935, 1.896, 12.266], [5.83, 0.387, 15.952], [7.552, 8.904, 14.991]]}, "structure_after_r2SCAN": {"cell_angstrom": [10.5, 10.5, 29.0], "elements": "Si O O Si O O Si O O O O O O O O O O O Si Si O Si O O O O Si Si O O Si O O Si Si O Si O Si Si O O O O Si Si O O O O O O O Si Si O O O Si Si Si O O Si O O O Si O O O Si O Hf Hf O Hf O O O Hf O O Hf O O O O O O Hf Hf Hf O O O O Hf O Hf Hf O O Hf Hf O O Hf O Hf Hf O Hf O Hf O Hf O O O O O Hf O O Hf O O O Hf O O O O O O O O O O O Hf O Hf Nd O O O O Dy O O O Dy O O Nd Nd O Dy Dy Nd O O", "tags": "11011001011100100110111101100100010001010000011110010010001101101000101011122212211221222112121122221112122112222112111122112212112121122122111211111111111111111111", "positions_angstrom": [[2.768, 9.818, 11.017], [3.105, 6.517, 9.814], [6.627, 9.704, 5.334], [6.985, 10.412, 11.54], [6.503, 6.252, 14.212], [6.718, 4.893, 7.528], [4.509, 2.993, 8.241], [5.846, 2.982, 9.182], [7.6, 8.615, 7.625], [5.919, 9.628, 12.4], [5.532, 5.433, 11.322], [7.885, 6.478, 11.972], [5.556, 5.339, 5.19], [1.045, 4.351, 5.851], [3.898, 9.886, 9.842], [8.348, 3.036, 8.191], [1.243, 9.675, 5.465], [7.616, 4.78, 10.01], [1.642, 6.213, 10.516], [0.204, 8.68, 6.241], [3.182, 8.534, 11.91], [7.002, 3.088, 14.555], [2.85, 0.596, 12.022], [1.266, 9.669, 10.316], [4.457, 6.346, 7.31], [6.819, 1.549, 11.55], [2.38, 7.629, 13.001], [7.862, 9.688, 6.41], [9.864, 2.401, 6.154], [1.091, 4.758, 10.232], [4.021, 10.445, 8.35], [7.293, 3.114, 5.742], [2.915, 6.08, 5.217], [0.745, 3.237, 9.815], [3.371, 5.82, 8.373], [4.822, 3.277, 6.661], [7.117, 3.914, 8.771], [6.899, 7.318, 9.738], [1.555, 5.878, 6.107], [6.878, 6.061, 10.745], [3.652, 4.265, 8.79], [3.831, 10.454, 5.23], [1.917, 5.953, 7.688], [3.85, 1.557, 8.44], [6.113, 4.17, 6.189], [2.092, 2.053, 12.179], [6.908, 9.957, 9.942], [1.039, 4.382, 15.264], [7.68, 4.03, 13.212], [1.891, 1.73, 6.083], [5.171, 9.845, 7.369], [0.79, 1.968, 13.133], [8.015, 0.734, 6.899], [0.844, 2.901, 6.587], [7.779, 5.683, 13.39], [9.223, 9.119, 5.732], [2.683, 10.059, 7.515], [0.941, 3.118, 8.201], [0.236, 8.716, 9.445], [7.635, 8.687, 9.261], [2.395, 0.167, 6.028], [1.672, 6.423, 12.13], [5.25, 7.484, 16.392], [8.362, 2.306, 6.72], [9.169, 8.838, 9.798], [4.749, 7.971, 5.311], [0.517, 7.113, 5.849], [4.431, 6.442, 5.696], [0.574, 7.22, 9.882], [0.293, 8.938, 7.848], [8.529, 10.221, 12.139], [5.069, 9.499, 5.77], [3.384, 6.864, 14.007], [6.264, 2.369, 19.498], [8.02, 10.608, 15.939], [4.042, 9.434, 21.801], [5.16, 7.686, 22.09], [6.525, 0.683, 23.562], [8.225, 6.242, 16.786], [4.041, 5.94, 21.802], [5.157, 0.685, 22.088], [10.644, 5.872, 17.833], [7.92, 9.59, 17.682], [7.823, 9.428, 23.191], [4.042, 2.437, 21.8], [0.345, 7.744, 19.836], [9.293, 5.932, 21.802], [6.569, 2.429, 21.604], [8.967, 0.679, 23.613], [3.682, 9.595, 15.574], [10.089, 5.721, 15.917], [2.575, 9.433, 23.195], [1.281, 5.518, 19.377], [3.718, 4.187, 23.614], [2.247, 3.908, 18.683], [5.265, 4.186, 19.975], [8.967, 4.177, 23.612], [5.157, 4.188, 22.088], [8.972, 7.681, 23.619], [7.82, 2.428, 23.188], [4.345, 0.552, 16.784], [3.098, 3.197, 12.766], [2.317, 1.159, 16.31], [2.572, 2.435, 23.19], [4.335, 7.82, 18.162], [1.276, 4.186, 23.564], [9.294, 9.428, 21.801], [1.191, 9.545, 19.432], [7.828, 3.858, 19.314], [10.411, 7.68, 22.093], [10.407, 4.18, 22.089], [1.323, 9.424, 21.611], [7.822, 5.93, 23.191], [10.042, 10.513, 15.167], [6.723, 9.578, 19.394], [3.724, 7.688, 23.621], [9.529, 2.39, 19.22], [7.854, 7.53, 19.504], [5.439, 0.625, 20.052], [5.268, 9.713, 18.001], [6.571, 9.427, 21.607], [6.53, 7.681, 23.564], [4.057, 4.333, 18.202], [4.314, 4.748, 16.226], [6.526, 4.184, 23.562], [2.572, 5.936, 23.194], [9.793, 2.326, 17.316], [1.319, 2.429, 21.606], [10.419, 4.118, 19.998], [6.341, 5.785, 16.233], [6.57, 5.931, 21.606], [2.749, 9.138, 18.236], [1.32, 5.929, 21.608], [3.1, 6.29, 18.668], [7.167, 3.959, 15.871], [3.718, 0.687, 23.612], [9.292, 2.428, 21.798], [0.209, 9.566, 17.769], [1.281, 7.68, 23.569], [1.276, 0.685, 23.563], [10.61, 0.75, 19.935], [7.05, 5.711, 19.636], [5.34, 7.895, 19.892], [10.408, 0.68, 22.089], [5.354, 8.657, 14.355], [10.55, 7.591, 15.81], [5.728, 5.8, 18.184], [9.854, 2.769, 10.4], [1.897, 2.366, 10.585], [9.366, 7.868, 17.972], [5.491, 2.986, 14.029], [4.889, 2.4, 17.939], [9.178, 6.084, 14.073], [1.493, 9.425, 15.968], [7.848, 1.156, 19.288], [8.093, 1.877, 14.574], [9.499, 8.58, 13.624], [5.265, 3.215, 11.805], [1.325, 8.606, 13.717], [0.559, 2.092, 15.6], [3.08, 4.713, 14.485], [9.07, 1.978, 12.3], [6.037, 0.574, 15.782], [7.69, 9.03, 14.876]]}, "notes_on_the_results": {"known_limit": "Where our DFT code holds a lanthanide's 4f shell in the core, it uses pslibrary's PAW files with an added f projector. That projector was set by agreement with VASP, so a repeat in VASP isn't wholly independent. "}, "run_times": ["melt and quench of 2 cells with the learned potential PET-MAD, 64 runs (164 atoms): 3,372 to 6,911 s each on 4 vCPUs (AMD EPYC).", "r²SCAN relaxation in our DFT code, 128 runs (164 atoms): 130 to 1,704 s each on 16 vCPUs (AMD EPYC, Intel Xeon).", "HSE06 single point in our DFT code, 4 runs (164 atoms): 450 to 790 s each on 16 vCPUs (AMD EPYC)."]}